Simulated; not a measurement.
{"pair": "Li–In", "atomic_numbers": [3, 49], "series": ["Short-range repulsion between Li and another atom", "Short-range repulsion between In and another atom"], "about": "The energy of two neutral atoms as they're pushed together, over that of the separate atoms in the same method. It sets how an ion scatters and slows in plasma etching, sputtering and implantation. Each value is that of the lowest electronic state found with the nuclei at rest. A real collision can be too fast to stay in that state, and can eject electrons, and in a solid the neighbours change the last few eV.", "method": "All-electron calculations in PySCF, spin-unrestricted, with scalar relativity (spin-free X2C), Gaussian nuclei, density fitting and no spin–orbit coupling. The basis is Dyall's uncontracted all-electron triple-zeta one, to which we added even-tempered diffuse functions, and d and f functions in its gaps. It has no counterpoise correction. Of the functionals, r²SCAN is the main one, and only ωB97M-V has a term for dispersion.", "search": "At each distance r²SCAN searched the spins and the numbers of filled σ, π, δ and φ orbitals, in the like double-zeta basis, with real orbitals and the symmetry C2v. It moved one electron at a time, tried the neighbouring distances' configurations and orbitals, and tried opposite spins on the two atoms. The other methods ranked up to twelve of its configurations within 2 eV of its lowest, in that basis. Its own lowest few and each of theirs were then run in the triple-zeta basis, where each method gives its lowest. They all start from r²SCAN's orbitals, so they can miss a state that it puts higher or lacks, as where Hartree–Fock would part the two spins further, or slide into another of the same symmetry. No solution's stability was tested, so one may be a saddle point, and too high. For each free atom, up to eight within 2 eV were run in every method. A d-block atom was also run from every high-spin filling of its s and d orbitals, and of their hybrids. Under about 100 eV, Hartree–Fock then made a like search of its own for the pair, and gives the lower of its two results. MP2 and CCSD(T) weren't run on that search's states.", "correlated_methods": "CCSD(T) is unrestricted MP2 in the triple-zeta basis, plus the difference between CCSD(T) and MP2 in the double-zeta one, without its highest empty orbitals. For the pair it's the lowest over the configurations that are lowest in r²SCAN, ωB97M-V or MP2. A run with an amplitude over 0.6 has broken down, and isn't counted, for the pair or for an atom. CCSD(T) also needs the same Hartree–Fock determinant in both bases. So under 100 eV it isn't given where a jump in the difference between their MP2 correlation energies suggests otherwise, as at about 0.2% of points. MP2 and CCSD(T) correlate the outer 24 of the 52 electrons, and are given only at distances where a gap still lies between those and the rest. In MP2 tests of four heavy pairs that freeze shallow shells, that raised the repulsion by up to 4% at 20 to 110 eV, and by up to 16% at a few eV.", "formulas": "ZBL, Kr–C and Molière aren't calculations of this pair. They're the general screened Coulomb formulas that simulators of sputtering and implantation use, with the last two on Firsov's screening length, as in SDTrimSP's manual (Mutzke et al., report IPP 2019-02).", "numerical_checks": "A sample of 89 pairs was searched again, about twice as widely. Atoms with open d shells are the hardest to search, and there is one such atom in 39 of those pairs, and two in 14. Of the sample's 1845 distances, the second search was over 0.05 eV lower at 5 (at worst by 0.08 eV, for Mg–La at 2.2 Å, or 4% of its energy of 2.11 eV), and the first at 4 (at worst by 0.12 eV, for Br–Zr at 2 Å, or 7.1% of its energy of -1.67 eV). At 24 test geometries of 12 pairs, a much finer grid, exact integrals on the same density, and dropping fewer nearly dependent functions each moved r²SCAN's repulsion by at most 0.004 eV, and at most 0.7%.", "lab_check": "This sort of pair hasn't been checked against measurements, which we have only for pairs of noble gases. Pairs of noble gases missed our check against 26 curves of 14 pairs, which were fitted to the scattering of fast beams between 1954 and 1974, and mostly come from one review (Leonas, Sov. Phys. Usp. 15, 266 (1973)). At the middles of those curves, from 0.4 to 78 eV, r²SCAN's closest approach is off by a mean 5.4% (the mark was 5%, the signed mean is +3.7% and the worst 13%), CCSD(T)'s by 5.4% and the ZBL formula's by 9.7%. In its changes between pairs, of a mean 0.61 Å, r²SCAN is off by 21% (the mark was a third), with the right sign in 219 of the 222 over 0.1 Å.", "free_atoms_in_r²SCAN": {"Li": {"spin": 1, "highest_filled_level_eV": -3.26}, "In": {"spin": 1, "highest_filled_level_eV": -3.06}}, "energies_eV": [{"distance_Å": 0.1, "r²SCAN": 9841.5, "LDA": 9838.3, "PBE0": 9840.3, "ωB97M-V": 9841.4, "Hartree–Fock": 9842.6, "MP2": 9840.9, "CCSD(T)": 9840.9, "ZBL": 10201.5, "Kr–C": 10029.2, "Molière": 9585.7}, {"distance_Å": 0.125, "r²SCAN": 6783.7, "LDA": 6780.9, "PBE0": 6782.8, "ωB97M-V": 6783.6, "Hartree–Fock": 6784.8, "MP2": 6782.9, "CCSD(T)": 6782.9, "ZBL": 7069.0, "Kr–C": 6912.9, "Molière": 6619.0}, {"distance_Å": 0.15, "r²SCAN": 4935.0, "LDA": 4932.1, "PBE0": 4934.2, "ωB97M-V": 4934.9, "Hartree–Fock": 4936.3, "MP2": 4934.2, "CCSD(T)": 4934.2, "ZBL": 5142.2, "Kr–C": 5014.1, "Molière": 4809.0}, {"distance_Å": 0.2, "r²SCAN": 2931.3, "LDA": 2927.6, "PBE0": 2930.6, "ωB97M-V": 2931.4, "Hartree–Fock": 2933.9, "MP2": 2931.3, "CCSD(T)": 2931.4, "ZBL": 2989.0, "Kr–C": 2915.6, "Molière": 2815.2}, {"distance_Å": 0.25, "r²SCAN": 1890.7, "LDA": 1886.9, "PBE0": 1890.2, "ωB97M-V": 1890.9, "Hartree–Fock": 1894.1, "MP2": 1891.5, "CCSD(T)": 1891.5, "ZBL": 1885.1, "Kr–C": 1848.6, "Molière": 1811.3}, {"distance_Å": 0.3, "r²SCAN": 1259.7, "LDA": 1256.7, "PBE0": 1259.4, "ωB97M-V": 1259.8, "Hartree–Fock": 1262.3, "MP2": 1260.1, "CCSD(T)": 1260.1, "ZBL": 1255.4, "Kr–C": 1239.5, "Molière": 1242.8}, {"distance_Å": 0.35, "r²SCAN": 863.0, "LDA": 860.5, "PBE0": 862.8, "ωB97M-V": 863.0, "Hartree–Fock": 864.8, "MP2": 862.9, "CCSD(T)": 862.9, "ZBL": 870.2, "Kr–C": 864.5, "Molière": 892.6}, {"distance_Å": 0.4, "r²SCAN": 609.6, "LDA": 607.4, "PBE0": 609.4, "ωB97M-V": 609.6, "Hartree–Fock": 611.1, "MP2": 609.3, "CCSD(T)": 609.2, "ZBL": 622.4, "Kr–C": 621.1, "Molière": 662.9}, {"distance_Å": 0.45, "r²SCAN": 444.2, "LDA": 442.0, "PBE0": 444.1, "ωB97M-V": 444.3, "Hartree–Fock": 445.5, "MP2": 443.8, "CCSD(T)": 443.7, "ZBL": 456.5, "Kr–C": 456.7, "Molière": 504.6}, {"distance_Å": 0.5, "r²SCAN": 333.2, "LDA": 331.0, "PBE0": 333.1, "ωB97M-V": 333.3, "Hartree–Fock": 334.7, "MP2": 332.9, "CCSD(T)": 332.8, "ZBL": 341.9, "Kr–C": 342.4, "Molière": 391.4}, {"distance_Å": 0.6, "r²SCAN": 200.3, "LDA": 197.9, "PBE0": 200.3, "ωB97M-V": 200.6, "Hartree–Fock": 202.5, "MP2": 200.3, "CCSD(T)": 200.4, "ZBL": 201.6, "Kr–C": 201.5, "Molière": 245.0}, {"distance_Å": 0.7, "r²SCAN": 125.5, "LDA": 123.2, "PBE0": 125.5, "ωB97M-V": 125.8, "Hartree–Fock": 128.1, "MP2": 125.6, "CCSD(T)": 125.8, "ZBL": 125.1, "Kr–C": 124.6, "Molière": 159.0}, {"distance_Å": 0.8, "r²SCAN": 79.18, "LDA": 77.35, "PBE0": 79.25, "ωB97M-V": 79.37, "Hartree–Fock": 81.27, "MP2": 79.33, "CCSD(T)": 79.47, "ZBL": 80.68, "Kr–C": 79.97, "Molière": 105.7}, {"distance_Å": 0.9, "r²SCAN": 50.45, "LDA": 49.04, "PBE0": 50.55, "ωB97M-V": 50.59, "Hartree–Fock": 52.03, "MP2": 50.6, "CCSD(T)": 50.67, "ZBL": 53.58, "Kr–C": 52.88, "Molière": 71.55}, {"distance_Å": 1.0, "r²SCAN": 32.81, "LDA": 31.7, "PBE0": 32.95, "ωB97M-V": 32.94, "Hartree–Fock": 34.1, "MP2": 32.98, "CCSD(T)": 33.0, "ZBL": 36.43, "Kr–C": 35.8, "Molière": 49.06}, {"distance_Å": 1.1, "r²SCAN": 21.86, "LDA": 20.96, "PBE0": 22.02, "ωB97M-V": 22.0, "Hartree–Fock": 22.99, "MP2": 22.07, "CCSD(T)": 22.03, "ZBL": 25.25, "Kr–C": 24.69, "Molière": 33.98}, {"distance_Å": 1.2, "r²SCAN": 14.89, "LDA": 14.13, "PBE0": 15.07, "ωB97M-V": 15.03, "Hartree–Fock": 15.93, "MP2": 15.12, "CCSD(T)": 15.08, "ZBL": 17.8, "Kr–C": 17.28, "Molière": 23.74}, {"distance_Å": 1.3, "r²SCAN": 10.3, "LDA": 9.657, "PBE0": 10.48, "ωB97M-V": 10.44, "Hartree–Fock": 11.29, "MP2": 10.55, "CCSD(T)": 10.51, "ZBL": 12.73, "Kr–C": 12.24, "Molière": 16.7}, {"distance_Å": 1.4, "r²SCAN": 7.186, "LDA": 6.62, "PBE0": 7.362, "ωB97M-V": 7.315, "Hartree–Fock": 8.138, "MP2": 7.432, "CCSD(T)": 7.396, "ZBL": 9.23, "Kr–C": 8.749, "Molière": 11.82}, {"distance_Å": 1.5, "r²SCAN": 5.008, "LDA": 4.503, "PBE0": 5.174, "ωB97M-V": 5.128, "Hartree–Fock": 5.927, "MP2": 5.239, "CCSD(T)": 5.214, "ZBL": 6.772, "Kr–C": 6.304, "Molière": 8.41}, {"distance_Å": 1.6, "r²SCAN": 3.456, "LDA": 3.001, "PBE0": 3.61, "ωB97M-V": 3.566, "Hartree–Fock": 4.34, "MP2": 3.666, "CCSD(T)": 3.653, "ZBL": 5.024, "Kr–C": 4.572, "Molière": 6.009}, {"distance_Å": 1.8, "r²SCAN": 1.538, "LDA": 1.166, "PBE0": 1.67, "ωB97M-V": 1.631, "Hartree–Fock": 2.343, "MP2": 1.711, "CCSD(T)": 1.714, "ZBL": 2.852, "Kr–C": 2.441, "Molière": 3.103}, {"distance_Å": 2.0, "r²SCAN": 0.439, "LDA": 0.175, "PBE0": 0.563, "ωB97M-V": 0.592, "Hartree–Fock": 1.166, "MP2": 0.617, "CCSD(T)": 0.615, "ZBL": 1.679, "Kr–C": 1.324, "Molière": 1.623}, {"distance_Å": 2.2, "r²SCAN": -0.305, "LDA": -0.506, "PBE0": -0.181, "ωB97M-V": -0.148, "Hartree–Fock": 0.341, "MP2": -0.107, "CCSD(T)": -0.126, "ZBL": 1.019, "Kr–C": 0.726, "Molière": 0.857}, {"distance_Å": 2.4, "r²SCAN": -0.679, "LDA": -0.834, "PBE0": -0.553, "ωB97M-V": -0.542, "Hartree–Fock": -0.085, "MP2": -0.463, "CCSD(T)": -0.547, "ZBL": 0.636, "Kr–C": 0.402, "Molière": 0.456}], "closest_approach": {"about": "The turning point of a head-on collision with that energy in the centre-of-mass frame, by interpolating each method's energies.", "values": [{"energy_eV": 1, "distance_Å": {"r²SCAN": 1.887, "LDA": 1.827, "PBE0": 1.91, "ωB97M-V": 1.911, "Hartree–Fock": 2.034, "MP2": 1.919, "CCSD(T)": 1.92, "ZBL": 2.208, "Kr–C": 2.093, "Molière": 2.151}, "formulas'_errors_in_%_of_r²SCAN's_distance": {"ZBL": 17.0, "Kr–C": 10.9, "Molière": 14.0}, "of_the_methods_but_Hartree–Fock": {"spread_in_%_of_r²SCAN's_distance": 4.9, "against_ZBL": "all stop the atoms closer together"}}, {"energy_eV": 3, "distance_Å": {"r²SCAN": 1.637, "LDA": 1.6, "PBE0": 1.651, "ωB97M-V": 1.646, "Hartree–Fock": 1.721, "MP2": 1.655, "CCSD(T)": 1.655, "ZBL": 1.782, "Kr–C": 1.734, "Molière": 1.81}, "formulas'_errors_in_%_of_r²SCAN's_distance": {"ZBL": 8.8, "Kr–C": 5.9, "Molière": 10.6}, "of_the_methods_but_Hartree–Fock": {"spread_in_%_of_r²SCAN's_distance": 3.4, "against_ZBL": "all stop the atoms closer together"}}, {"energy_eV": 10, "distance_Å": {"r²SCAN": 1.308, "LDA": 1.291, "PBE0": 1.313, "ωB97M-V": 1.312, "Hartree–Fock": 1.337, "MP2": 1.315, "CCSD(T)": 1.314, "ZBL": 1.375, "Kr–C": 1.36, "Molière": 1.449}, "formulas'_errors_in_%_of_r²SCAN's_distance": {"ZBL": 5.1, "Kr–C": 3.9, "Molière": 10.8}, "of_the_methods_but_Hartree–Fock": {"spread_in_%_of_r²SCAN's_distance": 1.9, "against_ZBL": "all stop the atoms closer together"}}, {"energy_eV": 30, "distance_Å": {"r²SCAN": 1.022, "LDA": 1.013, "PBE0": 1.023, "ωB97M-V": 1.023, "Hartree–Fock": 1.032, "MP2": 1.023, "CCSD(T)": 1.023, "ZBL": 1.052, "Kr–C": 1.047, "Molière": 1.135}, "formulas'_errors_in_%_of_r²SCAN's_distance": {"ZBL": 3.0, "Kr–C": 2.5, "Molière": 11.1}, "of_the_methods_but_Hartree–Fock": {"spread_in_%_of_r²SCAN's_distance": 1.0, "against_ZBL": "all stop the atoms closer together"}}, {"energy_eV": 100, "distance_Å": {"r²SCAN": 0.749, "LDA": 0.745, "PBE0": 0.749, "ωB97M-V": 0.75, "Hartree–Fock": 0.754, "MP2": 0.749, "CCSD(T)": 0.75, "ZBL": 0.75, "Kr–C": 0.749, "Molière": 0.814}, "formulas'_errors_in_%_of_r²SCAN's_distance": {"ZBL": 0.1, "Kr–C": -0.1, "Molière": 8.7}, "of_the_methods_but_Hartree–Fock": {"spread_in_%_of_r²SCAN's_distance": 0.7, "against_ZBL": "all stop the atoms closer together"}}, {"energy_eV": 300, "distance_Å": {"r²SCAN": 0.519, "LDA": 0.518, "PBE0": 0.519, "ωB97M-V": 0.52, "Hartree–Fock": 0.52, "MP2": 0.519, "CCSD(T)": 0.519, "ZBL": 0.524, "Kr–C": 0.524, "Molière": 0.556}, "formulas'_errors_in_%_of_r²SCAN's_distance": {"ZBL": 0.8, "Kr–C": 0.9, "Molière": 7.0}, "of_the_methods_but_Hartree–Fock": {"spread_in_%_of_r²SCAN's_distance": 0.3, "against_ZBL": "all stop the atoms closer together"}}, {"energy_eV": 1000, "distance_Å": {"r²SCAN": 0.33, "LDA": 0.3297, "PBE0": 0.33, "ωB97M-V": 0.33, "Hartree–Fock": 0.3303, "MP2": 0.3301, "CCSD(T)": 0.33, "ZBL": 0.3305, "Kr–C": 0.3292, "Molière": 0.3322}, "formulas'_errors_in_%_of_r²SCAN's_distance": {"ZBL": 0.1, "Kr–C": -0.2, "Molière": 0.6}, "of_the_methods_but_Hartree–Fock": {"spread_in_%_of_r²SCAN's_distance": 0.1, "against_ZBL": "all stop the atoms closer together"}}, {"energy_eV": 3000, "distance_Å": {"r²SCAN": 0.1976, "LDA": 0.1974, "PBE0": 0.1975, "ωB97M-V": 0.1976, "Hartree–Fock": 0.1976, "MP2": 0.1976, "CCSD(T)": 0.1976, "ZBL": 0.1996, "Kr–C": 0.1971, "Molière": 0.1935}, "formulas'_errors_in_%_of_r²SCAN's_distance": {"ZBL": 1.1, "Kr–C": -0.2, "Molière": -2.1}, "of_the_methods_but_Hartree–Fock": {"spread_in_%_of_r²SCAN's_distance": 0.1, "against_ZBL": "all stop the atoms closer together"}}]}, "momentum_transfer_cross_section": {"about": "The classical scattering integral of 1 − cos θ over the impact area, at that energy in the centre-of-mass frame, by our own quadrature. A calculated curve counts only where it's positive, so the pair's attraction is left out. The nuclear stopping is the energy that the moving atom loses to one at rest, integrated over the impact area, and so is that area times half its loss in a head-on collision. It's for the elements' mean masses, and leaves out electronic stopping.", "values": [{"energy_eV": 100, "area_Å²": {"r²SCAN": 2.16, "LDA": 2.14, "PBE0": 2.16, "ωB97M-V": 2.17, "Hartree–Fock": 2.19, "MP2": 2.17, "CCSD(T)": 2.17, "ZBL": 2.21, "Kr–C": 2.2, "Molière": 2.61}, "formulas'_errors_in_%_of_r²SCAN's_area": {"ZBL": 2.0, "Kr–C": 1.5, "Molière": 20.5}, "nuclear_stopping": {"Li on In": {"energy_in_the_laboratory_eV": 106, "eV_Å²": {"r²SCAN": 24.7, "ZBL": 25.2}}, "In on Li": {"energy_in_the_laboratory_eV": 1754, "eV_Å²": {"r²SCAN": 408.0, "ZBL": 416.0}}}}, {"energy_eV": 300, "area_Å²": {"r²SCAN": 1.12, "LDA": 1.11, "PBE0": 1.12, "ωB97M-V": 1.12, "Hartree–Fock": 1.13, "MP2": 1.12, "CCSD(T)": 1.12, "ZBL": 1.12, "Kr–C": 1.12, "Molière": 1.3}, "formulas'_errors_in_%_of_r²SCAN's_area": {"ZBL": 0.2, "Kr–C": 0.2, "Molière": 16.2}, "nuclear_stopping": {"Li on In": {"energy_in_the_laboratory_eV": 318, "eV_Å²": {"r²SCAN": 38.4, "ZBL": 38.5}}, "In on Li": {"energy_in_the_laboratory_eV": 5263, "eV_Å²": {"r²SCAN": 635.0, "ZBL": 636.0}}}}, {"energy_eV": 1000, "area_Å²": {"r²SCAN": 0.472, "LDA": 0.47, "PBE0": 0.472, "ωB97M-V": 0.472, "Hartree–Fock": 0.473, "MP2": 0.472, "CCSD(T)": 0.472, "ZBL": 0.477, "Kr–C": 0.476, "Molière": 0.509}, "formulas'_errors_in_%_of_r²SCAN's_area": {"ZBL": 1.1, "Kr–C": 1.0, "Molière": 7.9}, "nuclear_stopping": {"Li on In": {"energy_in_the_laboratory_eV": 1060, "eV_Å²": {"r²SCAN": 53.8, "ZBL": 54.4}}, "In on Li": {"energy_in_the_laboratory_eV": 17544, "eV_Å²": {"r²SCAN": 890.0, "ZBL": 900.0}}}}, {"energy_eV": 3000, "area_Å²": {"r²SCAN": 0.189, "LDA": 0.189, "PBE0": 0.189, "ωB97M-V": 0.189, "Hartree–Fock": 0.19, "MP2": 0.189, "CCSD(T)": 0.189, "ZBL": 0.19, "Kr–C": 0.187, "Molière": 0.186}, "formulas'_errors_in_%_of_r²SCAN's_area": {"ZBL": 0.3, "Kr–C": -1.2, "Molière": -2.0}, "nuclear_stopping": {"Li on In": {"energy_in_the_laboratory_eV": 3181, "eV_Å²": {"r²SCAN": 64.8, "ZBL": 65.0}}, "In on Li": {"energy_in_the_laboratory_eV": 52633, "eV_Å²": {"r²SCAN": 1070.0, "ZBL": 1080.0}}}}]}, "electronic_states": {"about": "In r²SCAN. The screening is the energy as a share of the bare nuclei's repulsion. The spin is the excess of electrons with one spin over those with the other, or 2S. Where S² is well over S(S + 1), the determinant mixes several spin states, and its spin needn't be the true ground state's. Other methods' spins are given where their lowest configuration's differs. A dipole is positive if the second atom's end is. The next configuration's energy is over the lowest's, and is given only where one that was run lies within 1 eV. It has to differ in its numbers of σ, π, δ or φ electrons, or of doubly filled orbitals.", "values": [{"distance_Å": 0.1, "screening": 0.465, "electrons": "22 σ, 22 π, 8 δ", "spin": 2, "S²": 2.01, "highest_filled_level_eV": -5.87, "dipole_D": -0.48, "next_configuration_eV": 0.8, "starts_tried": 9}, {"distance_Å": 0.125, "screening": 0.401, "electrons": "22 σ, 22 π, 8 δ", "spin": 2, "S²": 2.01, "highest_filled_level_eV": -5.93, "dipole_D": -0.54, "next_configuration_eV": 0.93, "starts_tried": 10}, {"distance_Å": 0.15, "screening": 0.35, "electrons": "22 σ, 22 π, 8 δ", "spin": 2, "S²": 2.01, "highest_filled_level_eV": -5.94, "dipole_D": -0.57, "next_configuration_eV": 0.97, "starts_tried": 10}, {"distance_Å": 0.2, "screening": 0.277, "electrons": "22 σ, 22 π, 8 δ", "spin": 2, "S²": 2.01, "highest_filled_level_eV": -6.08, "dipole_D": -0.51, "starts_tried": 10}, {"distance_Å": 0.25, "screening": 0.223, "electrons": "22 σ, 22 π, 8 δ", "spin": 2, "S²": 2.02, "highest_filled_level_eV": -5.95, "dipole_D": -0.57, "starts_tried": 10}, {"distance_Å": 0.3, "screening": 0.179, "electrons": "22 σ, 22 π, 8 δ", "spin": 2, "S²": 2.02, "highest_filled_level_eV": -5.68, "dipole_D": -0.66, "starts_tried": 10}, {"distance_Å": 0.35, "screening": 0.143, "electrons": "22 σ, 22 π, 8 δ", "spin": 2, "S²": 2.02, "highest_filled_level_eV": -5.69, "dipole_D": -0.72, "starts_tried": 10}, {"distance_Å": 0.4, "screening": 0.115, "electrons": "22 σ, 22 π, 8 δ", "spin": 2, "S²": 2.02, "highest_filled_level_eV": -5.78, "dipole_D": -0.78, "starts_tried": 10}, {"distance_Å": 0.45, "screening": 0.0944, "electrons": "22 σ, 22 π, 8 δ", "spin": 2, "S²": 2.01, "highest_filled_level_eV": -5.86, "dipole_D": -0.9, "starts_tried": 10}, {"distance_Å": 0.5, "screening": 0.0787, "electrons": "22 σ, 22 π, 8 δ", "spin": 2, "S²": 2.01, "highest_filled_level_eV": -5.91, "dipole_D": -1.13, "starts_tried": 10}, {"distance_Å": 0.6, "screening": 0.0568, "electrons": "22 σ, 22 π, 8 δ", "spin": 2, "S²": 2.01, "highest_filled_level_eV": -5.8, "dipole_D": -2.05, "starts_tried": 10}, {"distance_Å": 0.7, "screening": 0.0415, "electrons": "22 σ, 22 π, 8 δ", "spin": 2, "S²": 2.01, "highest_filled_level_eV": -5.43, "dipole_D": -2.99, "starts_tried": 12}, {"distance_Å": 0.8, "screening": 0.0299, "electrons": "22 σ, 22 π, 8 δ", "spin": 2, "S²": 2.01, "highest_filled_level_eV": -5.05, "dipole_D": -2.87, "starts_tried": 12}, {"distance_Å": 0.9, "screening": 0.0215, "electrons": "22 σ, 22 π, 8 δ", "spin": 2, "S²": 2.02, "highest_filled_level_eV": -4.81, "dipole_D": -2.46, "starts_tried": 10}, {"distance_Å": 1.0, "screening": 0.0155, "electrons": "22 σ, 22 π, 8 δ", "spin": 2, "S²": 2.02, "highest_filled_level_eV": -4.65, "dipole_D": -2.22, "starts_tried": 10}, {"distance_Å": 1.1, "screening": 0.0114, "electrons": "22 σ, 22 π, 8 δ", "spin": 2, "S²": 2.02, "highest_filled_level_eV": -4.51, "dipole_D": -2.09, "starts_tried": 10}, {"distance_Å": 1.2, "screening": 0.00844, "electrons": "22 σ, 22 π, 8 δ", "spin": 2, "S²": 2.02, "highest_filled_level_eV": -4.36, "dipole_D": -2.02, "starts_tried": 10}, {"distance_Å": 1.3, "screening": 0.00633, "electrons": "22 σ, 22 π, 8 δ", "spin": 2, "S²": 2.02, "highest_filled_level_eV": -4.22, "dipole_D": -1.99, "starts_tried": 10}, {"distance_Å": 1.4, "screening": 0.00475, "electrons": "22 σ, 22 π, 8 δ", "spin": 2, "S²": 2.02, "highest_filled_level_eV": -4.08, "dipole_D": -1.98, "starts_tried": 10}, {"distance_Å": 1.5, "screening": 0.00355, "electrons": "22 σ, 22 π, 8 δ", "spin": 2, "S²": 2.02, "highest_filled_level_eV": -3.95, "dipole_D": -2.0, "next_configuration_eV": 0.86, "starts_tried": 10}, {"distance_Å": 1.6, "screening": 0.00261, "electrons": "22 σ, 22 π, 8 δ", "spin": 2, "S²": 2.01, "highest_filled_level_eV": -3.82, "dipole_D": -2.07, "next_configuration_eV": 0.67, "starts_tried": 10}, {"distance_Å": 1.8, "screening": 0.00131, "electrons": "22 σ, 22 π, 8 δ", "spin": 2, "S²": 2.01, "highest_filled_level_eV": -3.61, "dipole_D": -2.33, "next_configuration_eV": 0.25, "starts_tried": 10}, {"distance_Å": 2.0, "screening": 0.000415, "electrons": "23 σ, 21 π, 8 δ", "spin": 2, "S²": 2.01, "highest_filled_level_eV": -3.5, "dipole_D": -3.02, "next_configuration_eV": 0.13, "starts_tried": 13}, {"distance_Å": 2.2, "screening": -0.000317, "electrons": "23 σ, 21 π, 8 δ", "spin": 2, "S²": 2.01, "highest_filled_level_eV": -3.28, "dipole_D": -3.51, "next_configuration_eV": 0.43, "starts_tried": 13}, {"distance_Å": 2.4, "screening": -0.00077, "electrons": "23 σ, 21 π, 8 δ", "spin": 2, "S²": 2.01, "highest_filled_level_eV": -3.12, "dipole_D": -3.81, "spin_in_other_methods": {"ωB97M-V": 0, "CCSD(T)": 0}, "next_configuration_eV": 0.36, "starts_tried": 13}]}, "convergence_with_the_basis": [{"distance_Å": 0.2, "r²SCAN_eV": {"double_zeta": 2937.3, "triple_zeta": 2931.3, "quadruple_zeta": 2929.7}, "triple_over_quadruple_in_%": 0.1}, {"distance_Å": 0.5, "r²SCAN_eV": {"double_zeta": 334.9, "triple_zeta": 333.2, "quadruple_zeta": 332.9}, "triple_over_quadruple_in_%": 0.1}, {"distance_Å": 1.0, "r²SCAN_eV": {"double_zeta": 33.13, "triple_zeta": 32.81, "quadruple_zeta": 32.77}, "triple_over_quadruple_in_%": 0.1}, {"distance_Å": 1.6, "r²SCAN_eV": {"double_zeta": 3.541, "triple_zeta": 3.456, "quadruple_zeta": 3.438}, "triple_over_quadruple_in_%": 0.5}], "against_VASP": {"about": "How close VASP's PAW files can come. These are other runs than those above: r²SCAN without spin and with Fermi smearing of 0.3 eV, for the pair and its atoms, so that both codes treat spin and occupations alike. The values are free energies. VASP had its PBE-made files, a cubic box of 11 Å and the stated cutoff. Its error is against PySCF with all electrons, and includes those of its frozen cores, its overlapping spheres, its cutoff and its box, and that of PySCF's basis. The box's reached 3.5% in tests with Cs, at 3 eV. VASP's error is given as a percentage only where the all-electron repulsion is over 3 eV. A null is a run that didn't converge or finish, as VASP's may not where its spheres overlap far.", "values": [{"distance_Å": 0.6, "all_electrons_eV": 201.0, "VASP_eV": {"Li and In at 400 eV": 39.09, "Li_sv and In_d at 500 eV": 40.79, "Li_AE_GW and In_sv_GW at 900 eV": 251.2}, "error_in_%": {"Li and In at 400 eV": -80.6, "Li_sv and In_d at 500 eV": -79.7, "Li_AE_GW and In_sv_GW at 900 eV": 24.9}}, {"distance_Å": 0.7, "all_electrons_eV": 126.1, "VASP_eV": {"Li and In at 400 eV": 30.06, "Li_sv and In_d at 500 eV": -52.82, "Li_AE_GW and In_sv_GW at 900 eV": 140.2}, "error_in_%": {"Li and In at 400 eV": -76.2, "Li_sv and In_d at 500 eV": -141.9, "Li_AE_GW and In_sv_GW at 900 eV": 11.2}}, {"distance_Å": 0.8, "all_electrons_eV": 79.75, "VASP_eV": {"Li and In at 400 eV": 23.62, "Li_sv and In_d at 500 eV": -93.79, "Li_AE_GW and In_sv_GW at 900 eV": 80.41}, "error_in_%": {"Li and In at 400 eV": -70.4, "Li_sv and In_d at 500 eV": -217.6, "Li_AE_GW and In_sv_GW at 900 eV": 0.8}}, {"distance_Å": 0.9, "all_electrons_eV": 50.98, "VASP_eV": {"Li and In at 400 eV": 18.86, "Li_sv and In_d at 500 eV": -76.69, "Li_AE_GW and In_sv_GW at 900 eV": 49.2}, "error_in_%": {"Li and In at 400 eV": -63.0, "Li_sv and In_d at 500 eV": -250.4, "Li_AE_GW and In_sv_GW at 900 eV": -3.5}}, {"distance_Å": 1.0, "all_electrons_eV": 33.31, "VASP_eV": {"Li and In at 400 eV": 15.19, "Li_sv and In_d at 500 eV": -36.06, "Li_AE_GW and In_sv_GW at 900 eV": 32.27}, "error_in_%": {"Li and In at 400 eV": -54.4, "Li_sv and In_d at 500 eV": -208.3, "Li_AE_GW and In_sv_GW at 900 eV": -3.1}}, {"distance_Å": 1.1, "all_electrons_eV": 22.35, "VASP_eV": {"Li and In at 400 eV": 12.23, "Li_sv and In_d at 500 eV": -7.646, "Li_AE_GW and In_sv_GW at 900 eV": 22.12}, "error_in_%": {"Li and In at 400 eV": -45.2, "Li_sv and In_d at 500 eV": -134.2, "Li_AE_GW and In_sv_GW at 900 eV": -1.0}}, {"distance_Å": 1.2, "all_electrons_eV": 15.36, "VASP_eV": {"Li and In at 400 eV": 9.782, "Li_sv and In_d at 500 eV": 5.58, "Li_AE_GW and In_sv_GW at 900 eV": 15.48}, "error_in_%": {"Li and In at 400 eV": -36.3, "Li_sv and In_d at 500 eV": -63.7, "Li_AE_GW and In_sv_GW at 900 eV": 0.8}}, {"distance_Å": 1.3, "all_electrons_eV": 10.76, "VASP_eV": {"Li and In at 400 eV": 7.71, "Li_sv and In_d at 500 eV": 9.399, "Li_AE_GW and In_sv_GW at 900 eV": 10.93}, "error_in_%": {"Li and In at 400 eV": -28.4, "Li_sv and In_d at 500 eV": -12.7, "Li_AE_GW and In_sv_GW at 900 eV": 1.5}}, {"distance_Å": 1.4, "all_electrons_eV": 7.629, "VASP_eV": {"Li and In at 400 eV": 5.966, "Li_sv and In_d at 500 eV": 8.027, "Li_AE_GW and In_sv_GW at 900 eV": 7.74}, "error_in_%": {"Li and In at 400 eV": -21.8, "Li_sv and In_d at 500 eV": 5.2, "Li_AE_GW and In_sv_GW at 900 eV": 1.5}}, {"distance_Å": 1.5, "all_electrons_eV": 5.426, "VASP_eV": {"Li and In at 400 eV": 4.522, "Li_sv and In_d at 500 eV": 5.849, "Li_AE_GW and In_sv_GW at 900 eV": 5.489}, "error_in_%": {"Li and In at 400 eV": -16.7, "Li_sv and In_d at 500 eV": 7.8, "Li_AE_GW and In_sv_GW at 900 eV": 1.2}}, {"distance_Å": 1.6, "all_electrons_eV": 3.84, "VASP_eV": {"Li and In at 400 eV": 3.352, "Li_sv and In_d at 500 eV": 4.064, "Li_AE_GW and In_sv_GW at 900 eV": 3.874}, "error_in_%": {"Li and In at 400 eV": -12.7, "Li_sv and In_d at 500 eV": 5.8, "Li_AE_GW and In_sv_GW at 900 eV": 0.9}}, {"distance_Å": 1.8, "all_electrons_eV": 1.794, "VASP_eV": {"Li and In at 400 eV": 1.67, "Li_sv and In_d at 500 eV": 1.835, "Li_AE_GW and In_sv_GW at 900 eV": 1.809}}]}, "run_times": ["a free atom's levels in PySCF, in r²SCAN and then Hartree–Fock, to choose its frozen core, 2 runs (1 atoms): 3 s each on 16 vCPUs (AMD EPYC).", "all-electron runs of a free atom in PySCF: a search of its configurations in r²SCAN, and then LDA, PBE0, ωB97M-V, Hartree–Fock, MP2 and CCSD(T), 2 runs (1 atoms): 7 to 30 s each on 16 vCPUs (AMD EPYC, Intel Xeon).", "all-electron runs of the pair at each distance in PySCF: a search of its configurations in r²SCAN, and then LDA, PBE0, ωB97M-V, Hartree–Fock, MP2 and CCSD(T) (2 atoms): 861 s on 32 vCPUs (AMD EPYC).", "a search of the pair's configurations, in all-electron Hartree–Fock in PySCF (2 atoms): 329 s on 16 vCPUs (AMD EPYC).", "all-electron r²SCAN single points without spin in PySCF, of the pair and its atoms (2 atoms): 50 s on 16 vCPUs (AMD EPYC)."]}